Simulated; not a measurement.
{"kind": "a ferroelectric domain wall's energy and its barrier to moving", "material": "LiNbO₃", "phase": "the lithium niobate structure (R3c, on hexagonal axes), whose non-polar parent is R-3c", "condition": "a bulk crystal strained across its polar axis, by −3% in both directions, with c relaxed, as in a film", "wall": "180° wall on (10-10), the X wall", "method": "Plane-wave PAW DFT at 0 K, with no applied field and no zero-point energy, in our DFT code, whose builds are named with the runs below. The main method is r²SCAN+rVV10, on whose forces the structures were relaxed. The periodic cell has 170 sites and two walls, and is 24 Å long. Its first two vectors are the single domain's, and its third was free, under that domain's own stress, so that the energies are enthalpies. The two domains were joined at a plane and relaxed, from 2 starts. The learned potential PET-MAD then relaxed 15 shaken or shifted copies of one wall, and DFT tried 2 of the other forms that it found. The step is a climbing elastic band of 15 images, on which one wall moves by 1.43 Å to its next like place, everywhere at once. PET-MAD relaxed 2 starting paths, and DFT 1 of them, with steps that the potential proposed. Since the path can have several humps, each method's barrier is its highest single point among the images that lie over 60% of the way up its band, or up the main method's, less any that ties with the top. LDA and HSE06 may have a lower path of their own, or a higher point between two images. All that was done again in r²SCAN and PBEsol, each from its own relaxed crystal. The values in LDA and HSE06 are single points on the main method's structures, stretched to each one's own lattice, which tend to agree better than separate relaxations would. Our DFT code's energies are on a 2×4×1 k-mesh through Γ, where the relaxations had it shifted, at a cutoff of 540 eV (510 in HSE06). Its search for lower electronic states was on for each of those points, which were closed shells, without spin. A real wall moves far more easily, by small nuclei and with the help of heat.", "numerical_checks": "In a few early wurtzites and PbTiO₃, VASP's wall energies and barriers on the same structures lay within 3% of these. In 19 walls a search three times as wide changed no energy by over 0.1%, and lowered no barrier by over 3.4 mJ/m² (7%). In short cells of 17 wurtzites and PbTiO₃ the RPA's wall energies lay 3 to 14% over r²SCAN's, and its barriers within 9%. In AgI, CuI and CuBr its energies were 25 to 290% higher, and its barriers up to 41%. In nine fluorites its energies lay within 3%, but for the Pbca wall's, which were about 10 mJ/m² (35 to 71%) lower, and its barriers were up to 54% higher. In longer cells GaN's values moved by under 1%, and the energy and barrier of PbTiO₃'s 90° wall by 1.5 and 11%.", "series": ["The 180° wall on (10-10), the X wall, in bulk LiNbO₃ that is strained across its polar axis, changing the biaxial strain"], "lab_check": "No measured barrier or binding energy was found, nor any directly measured wall energy, so those are unchecked. The main method met all three marks on walls' structure, which were set beforehand. Across LiNbO₃'s Y wall Nb's shift changes by 55.5 pm, against an imaged 55 (1% more), and goes from −90% to +90% in 4.8 Å, against 2.6 to 5.2 (arXiv:1807.06525). The Y wall is 11% lower than the X wall, and is the one that real domains favour (as quoted in arXiv:1611.02059).", "doubts": ["Some of these results are doubtful; see the notes after them."], "wall_energy_mJ_per_m2": {"r²SCAN+rVV10": 216.1, "r²SCAN": 216.0, "PBEsol": 182.0, "LDA": 159.2, "HSE06": 216.2}, "barrier_to_one_step_mJ_per_m2": {"r²SCAN+rVV10": 40.5, "r²SCAN": 36.7, "PBEsol": 33.3, "LDA": 37.9, "HSE06": 32.2}, "agreement": "The methods agree on the sign of the wall's energy, and span 26% of the largest value. The methods agree on the sign of the barrier, and span 20% of the largest value.", "frame": "The wall lies in the xy plane, with the domain A above it and B below, and a step moves it upwards, so that B grows. From the non-polar parent, A's cations are shifted against its anions towards +x, and B's towards −x, and at a 90° wall both towards +z as well. A row is a line of atoms along x.", "in_r²SCAN+rVV10": {"single_domain": {"lattice_Å": {"a": 4.963, "c": 14.102}, "tensile_stress_GPa": {"a": -7.9, "c": 0.0}, "change_of_polarisation_as_the_wall_passes_by_Berry_phases_µC_per_cm2": 179.8}, "expansion_across_the_wall_pm": 1, "offset_of_A's_Nb_lattice_from_B's_along_x_and_y_pm": [25, 0], "width_2ξ_of_a_tanh_profile_Å": 1.8, "largest_polar_shift_along_y_in_the_wall_Å": 0.0, "rows_across_the_wall": {"columns": "element, height above the wall (Å), shift along x (Å) from the middle of its 6 oxygens, or for Li of the triangle that it passes through", "rows": ["Nb -5.0 -0.280", "Li -5.0 -0.790", "Nb -3.6 -0.254", "Li -3.6 -0.795", "Nb -2.2 -0.216", "Li -2.2 -0.731", "Nb -0.7 -0.130", "Li -0.7 -0.722", "Nb 0.7 0.129", "Li 0.7 0.723", "Nb 2.1 0.216", "Li 2.1 0.729", "Nb 3.6 0.255", "Li 3.6 0.796", "Nb 5.0 0.281", "Li 5.0 0.785"]}, "bonds_and_charges": {"about": "An ion's neighbours are the counter-ions within 1.27 times the mean of its three shortest bonds.", "in_a_domain": {"Li": {"ions_by_number_of_neighbours": {"6": 2}, "shortest_mean_longest_bond_Å": [1.96, 2.073, 2.185], "least_and_most_Bader_charge": [0.9, 0.9]}, "Nb": {"ions_by_number_of_neighbours": {"6": 2}, "shortest_mean_longest_bond_Å": [1.871, 1.995, 2.12], "least_and_most_Bader_charge": [2.87, 2.87]}, "O": {"least_and_most_Bader_charge": [-1.26, -1.26]}}, "within_2.9_Å_of_the_wall": {"O": {"least_and_most_Bader_charge": [-1.32, -1.22]}, "Li": {"ions_by_number_of_neighbours": {"6": 8}, "shortest_mean_longest_bond_Å": [1.923, 2.087, 2.345], "least_and_most_Bader_charge": [0.9, 0.9]}, "Nb": {"ions_by_number_of_neighbours": {"6": 8}, "shortest_mean_longest_bond_Å": [1.875, 1.983, 2.116], "least_and_most_Bader_charge": [2.9, 2.9]}}, "the_same_at_the_top_of_the_step": {"O": {"least_and_most_Bader_charge": [-1.32, -1.21]}, "Li": {"ions_by_number_of_neighbours": {"3": 1, "6": 7}, "shortest_mean_longest_bond_Å": [1.839, 2.071, 2.389], "least_and_most_Bader_charge": [0.9, 0.9]}, "Nb": {"ions_by_number_of_neighbours": {"6": 8}, "shortest_mean_longest_bond_Å": [1.876, 1.982, 2.144], "least_and_most_Bader_charge": [2.89, 2.91]}}}, "step": {"wall's_area_in_the_cell_Å2": 70.0, "images'_energies_meV": [0, 22, 72, 128, 166, 177, 162, 135, 119, 136, 163, 177, 165, 126, 71, 22, 0], "share_of_the_step's_dipole_by_formal_charges": [0.0, 0.05, 0.1, 0.16, 0.23, 0.29, 0.36, 0.43, 0.5, 0.58, 0.65, 0.72, 0.78, 0.84, 0.9, 0.95, 1.0], "furthest_move": "Li, by 1.43 Å", "field_that_would_tilt_every_image_below_the_start_to_first_order_MV_per_cm": 6.9}}, "in_r²SCAN": {"lattice_Å": {"a": 4.984, "c": 14.14}, "tensile_stress_GPa": {"a": -7.7, "c": 0.0}, "change_of_polarisation_as_the_wall_passes_by_Berry_phases_µC_per_cm2": 179.9, "width_2ξ_Å": 1.9}, "in_PBEsol": {"lattice_Å": {"a": 4.979, "c": 14.087}, "tensile_stress_GPa": {"a": -7.3, "c": 0.0}, "change_of_polarisation_as_the_wall_passes_by_Berry_phases_µC_per_cm2": 174.4, "width_2ξ_Å": 1.8}, "band_edges": {"about": "On the k-mesh, with the potentials lined up in the middles of the domains.", "r²SCAN+rVV10": {"gap_of_a_single_domain_eV": 4.02, "gap_of_the_cell_with_walls_eV": 3.251, "shifts_of_its_valence_and_conduction_edges_eV": [0.19, -0.58]}, "HSE06": {"gap_of_a_single_domain_eV": 5.035, "gap_of_the_cell_with_walls_eV": 4.267, "shifts_of_its_valence_and_conduction_edges_eV": [0.18, -0.59]}}, "structure_in_r²SCAN+rVV10": {"about": "The atoms within 5.5 Å of the plane where the domains were joined, in Å.", "cell": [[14.102, 0.0, 0.0], [0.0, 4.963, 0.0], [4.71, 2.482, 24.371]], "atoms": ["O 12.944 0.763 -5.165", "O 5.894 4.054 -5.165", "Li 2.752 2.412 -5.008", "Li 9.803 2.405 -5.008", "Nb -0.268 2.405 -5.016", "Nb 6.783 2.412 -5.017", "O 3.544 0.622 -4.960", "O 10.595 4.195 -4.960", "O 8.241 0.875 -4.937", "O 1.190 3.942 -4.937", "O 8.242 3.258 -3.737", "O 1.191 1.559 -3.737", "Li 12.129 -0.067 -3.583", "Li 5.078 -0.079 -3.583", "Nb 9.156 -0.069 -3.609", "Nb 2.106 -0.077 -3.609", "O 12.917 3.095 -3.542", "O 5.866 1.722 -3.542", "O 3.545 3.362 -3.477", "O 10.596 1.455 -3.477", "O 3.517 0.796 -2.290", "O 10.567 4.021 -2.290", "Li 7.465 2.421 -2.140", "Li 0.414 2.396 -2.140", "Nb 4.462 2.407 -2.115", "Nb 11.513 2.410 -2.115", "O 8.222 0.613 -2.114", "O 1.172 4.204 -2.114", "O 12.911 0.859 -2.080", "O 5.860 3.959 -2.081", "O 12.917 3.249 -0.887", "O 5.866 1.569 -0.887", "Li 2.680 -0.046 -0.752", "Li 9.730 -0.100 -0.752", "Nb -0.203 -0.058 -0.750", "Nb 6.848 -0.088 -0.750", "O 3.415 3.123 -0.692", "O 10.465 1.695 -0.692", "O 8.124 3.375 -0.569", "O 1.073 1.443 -0.569", "O 8.068 0.893 0.569", "O 1.017 3.924 0.569", "Li 13.512 2.436 0.753", "Li 6.461 2.381 0.753", "Nb 9.343 2.394 0.751", "Nb 2.292 2.423 0.751", "O 12.777 0.642 0.692", "O 5.726 4.176 0.692", "O 3.275 0.766 0.886", "O 10.326 4.051 0.886", "O 3.280 3.339 2.081", "O 10.331 1.478 2.081", "Li 8.724 4.903 2.138", "Li 1.673 4.877 2.138", "Nb 4.678 4.893 2.114", "Nb 11.729 4.887 2.114", "O 7.969 3.095 2.115", "O 0.918 1.722 2.115", "O 12.675 3.278 2.292", "O 5.624 1.539 2.292", "O 12.645 0.881 3.476", "O 5.594 3.936 3.476", "Li 4.064 2.416 3.587", "Li 11.115 2.401 3.587", "Nb 14.086 2.403 3.611", "Nb 7.035 2.414 3.611", "O 3.275 0.615 3.539", "O 10.326 4.202 3.539", "O 7.949 0.777 3.736", "O 0.898 4.040 3.736", "O 7.949 3.360 4.939", "O 0.898 1.458 4.939", "Li 13.431 4.892 5.002", "Li 6.381 4.888 5.002", "Nb 9.410 4.896 5.011", "Nb 2.359 4.884 5.011", "O 12.648 3.100 4.966", "O 5.598 1.717 4.966", "O 3.248 3.247 5.168", "O 10.299 1.570 5.168"]}, "notes_on_the_results": {"doubts": ["In r²SCAN+rVV10: The cell's two walls aren't alike, so the energy rests on their mean, while the step is one's."]}, "run_times": ["r²SCAN+rVV10 relaxation of the unit cell in our DFT code, with starts or steps proposed by the learned potential PET-MAD, and its Berry phases, 2 runs (10 atoms): 57 to 77 s each on 8 vCPUs (AMD EPYC).", "r²SCAN+rVV10 relaxations and elastic bands of a clean wall in our DFT code, with starts or steps proposed by the learned potential PET-MAD (170 atoms): 1,588 s on 16 vCPUs (AMD EPYC).", "r²SCAN+rVV10 elastic band in our DFT code, repeated with more images, with starts or steps proposed by the learned potential PET-MAD (170 atoms): 2,804 s on 16 vCPUs (Intel Xeon).", "r²SCAN+rVV10 single points in our DFT code, with a search for lower electronic states (170 atoms): 1,425 s on 16 vCPUs (AMD EPYC).", "LDA relaxation of the unit cell in our DFT code, with starts or steps proposed by the learned potential PET-MAD, and its Berry phases, 2 runs (10 atoms): 39 to 43 s each on 8 vCPUs (AMD EPYC).", "LDA single points in our DFT code, with a search for lower electronic states (170 atoms): 1,251 s on 16 vCPUs (Intel Xeon).", "HSE06 relaxation of the unit cell in our DFT code, with starts or steps proposed by the learned potential PET-MAD, 2 runs (10 atoms): 81 to 138 s each on 8 vCPUs (AMD EPYC).", "HSE06 single points in our DFT code, with a search for lower electronic states (170 atoms): 279 s on one H100.", "r²SCAN relaxation of the unit cell in our DFT code, with starts or steps proposed by the learned potential PET-MAD, and its Berry phases, 2 runs (10 atoms): 64 to 94 s each on 8 vCPUs (AMD EPYC).", "r²SCAN relaxations and elastic bands of a clean wall in our DFT code, with starts or steps proposed by the learned potential PET-MAD (170 atoms): 1,284 s on 16 vCPUs (AMD EPYC).", "r²SCAN elastic band in our DFT code, repeated with more images, with starts or steps proposed by the learned potential PET-MAD (170 atoms): 1,875 s on 16 vCPUs (Intel Xeon).", "r²SCAN single points in our DFT code, with a search for lower electronic states (170 atoms): 2,418 s on 16 vCPUs (Intel Xeon).", "PBEsol relaxation of the unit cell in our DFT code, with starts or steps proposed by the learned potential PET-MAD, and its Berry phases, 2 runs (10 atoms): 50 to 59 s each on 8 vCPUs (AMD EPYC).", "PBEsol relaxations and elastic bands of a clean wall in our DFT code, with starts or steps proposed by the learned potential PET-MAD (170 atoms): 1,439 s on 16 vCPUs (AMD EPYC).", "PBEsol elastic band in our DFT code, repeated with more images, with starts or steps proposed by the learned potential PET-MAD (170 atoms): 1,949 s on 16 vCPUs (Intel Xeon).", "PBEsol single points in our DFT code, with a search for lower electronic states (170 atoms): 771 s on 16 vCPUs (Intel Xeon)."]}